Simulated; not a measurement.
{"formula": "Na2(H2SeO3)(SeO4)·H2O", "space_group": "Cmc2_1", "property": "phonon spectrum", "method": {"name": "harmonic phonons by finite displacements in r²SCAN", "program": "Our DFT code for the forces and phonopy 4.13 for the interpolation, with our own scripts for the force constants and sums", "known_error": "In our tests of r²SCAN, 11 of 136 crystals with a measured structure had an imaginary mode, and in 7 crystals whose lowest mode was at 20i to 73i cm⁻¹, VASP's lay within 9 cm⁻¹ of it."}, "notes": ["The force constants are from frozen waves at 6 distinct wavevectors, on a superlattice that is at least 13 Å across.", "The LO–TO splitting is from Born charges and ε∞ found by perturbation theory in our DFT code with r²SCAN.", "The optical frequencies at Γ are without the shift of the longitudinal modes.", "The zone's boundary is listed only where a wave doubles the cell.", "The dispersion's lines are in the reciprocal axes of the conventional cell, and run from Γ up to the wave that doubles the primitive cell. A point with * is interpolated, which is least sure for the lowest branches, and can make a real mode imaginary. At ζ = 0 the longitudinal modes have their shift for that direction. Only the lowest and the highest modes are listed, and … stands for the rest.", "A negative frequency is an imaginary one.", "Wavevectors q are in the reciprocal axes of the conventional cell. After ≡ comes the shortest equivalent one.", "The remaining notes are on the crystal's structure and ground state.", "The gap in r²SCAN is typically 20 to 30% too narrow, by our tests."], "caution": "Some of these results are doubtful; see the notes after them.", "structure": {"cell": {"a": 6.867, "b": 11.119, "c": 9.559}, "sites": [["Na", "8b", 0.2377, 0.1709, 0], ["H", "4a", 0, 0.1733, 0.244], ["H", "4a", 0, 0.3087, 0.2227], ["H", "8b", 0.231, 0.4173, 0.9798], ["Se", "4a", 0, 0.093, 0.6762], ["Se", "4a", 0, 0.4401, 0.8051], ["O", "4a", 0, 0.0988, 0.8466], ["O", "4a", 0, 0.2282, 0.6067], ["O", "4a", 0, 0.2332, 0.1709], ["O", "4a", 0, 0.4243, 0.3763], ["O", "8b", 0.1966, 0.0198, 0.6215], ["O", "8b", 0.1943, 0.3692, 0.8941]], "relaxed_in": "r²SCAN", "starting_structure": "a calculated one from the Materials Project"}, "values": {"has_imaginary_modes": true, "most_imaginary_frequency_cm-1": -90, "most_imaginary_at": "q = (1, 0, 0) ≡ (0, 1, 0)", "highest_frequency_cm-1": 3778, "optical_frequencies_at_gamma_cm-1": [-80, -74, 78, 85, 87, 89, 94, 101, 107, 109, 112, 118, 120, 131, 134, 136, 138, 149, 150, 150, 164, 168, 176, 182, 185, 185, 188, 189, 190, 202, 216, 220, 227, 227, 229, 233, 248, 252, 254, 301, 304, 311, 312, 326, 327, 347, 366, 383, 388, 391, 391, 398, 400, 422, 426, 442, 446, 481, 500, 613, 618, 654, 662, 680, 683, 779, 783, 807, 818, 818, 820, 834, 834, 854, 860, 867, 876, 909, 931, 1298, 1300, 1325, 1335, 1677, 1682, 2832, 2836, 2884, 2964, 3572, 3574, 3774, 3774], "highest_longitudinal_frequency_at_gamma_cm-1": 3778, "frequencies_at_zone_boundary_cm-1": {"q = (1, 0, 0) ≡ (0, 1, 0)": [-90, -82, 62, 63, 68, 71, 82, 96, 96, 100, 100, 103, 103, 110, 111, 112, 118, 120, 135, 147, 150, 150, 156, 158, 177, 178, 178, 182, 186, 188, 189, 196, 199, 206, 214, 215, 238, 241, 242, 243, 256, 258, 308, 311, 316, 318, 322, 336, 345, 363, 384, 386, 393, 393, 393, 399, 422, 423, 444, 472, 492, 496, 606, 613, 664, 664, 686, 694, 779, 783, 814, 817, 818, 821, 830, 835, 856, 862, 890, 897, 914, 920, 1297, 1301, 1329, 1330, 1674, 1676, 2831, 2835, 2896, 2928, 3578, 3578, 3775, 3777], "q = (1, 0, 1/2) ≡ (0, 1, 1/2)": [-85, -85, 67, 67, 68, 68, 86, 86, 86, 86, 100, 100, 108, 108, 112, 112, 131, 131, 137, 137, 152, 152, 155, 155, 177, 177, 181, 181, 190, 190, 191, 191, 207, 207, 212, 212, 236, 236, 241, 241, 259, 259, 310, 310, 317, 317, 328, 328, 354, 354, 385, 385, 393, 393, 396, 396, 423, 423, 463, 463, 492, 492, 609, 609, 664, 664, 690, 690, 781, 781, 816, 816, 820, 820, 832, 832, 860, 860, 886, 886, 922, 922, 1299, 1299, 1329, 1329, 1675, 1675, 2833, 2833, 2915, 2915, 3577, 3577, 3776, 3776], "q = (0, 0, 1/2)": [-78, -78, 44, 44, 55, 55, 63, 63, 99, 99, 106, 106, 112, 112, 117, 117, 133, 133, 138, 138, 154, 154, 157, 157, 176, 176, 180, 180, 183, 183, 190, 190, 211, 211, 218, 218, 239, 239, 246, 246, 258, 258, 304, 304, 313, 313, 330, 330, 356, 356, 391, 391, 393, 393, 402, 402, 424, 424, 447, 447, 495, 495, 616, 616, 658, 658, 682, 682, 781, 781, 817, 817, 819, 819, 838, 838, 857, 857, 872, 872, 931, 931, 1299, 1299, 1333, 1333, 1682, 1682, 2834, 2834, 2966, 2966, 3575, 3575, 3774, 3774], "q = (1/2, 1/2, 0)": [-48, 45, 60, 64, 64, 75, 75, 77, 90, 94, 95, 101, 112, 114, 117, 120, 130, 131, 139, 145, 148, 149, 160, 166, 170, 172, 176, 178, 180, 187, 194, 204, 209, 210, 217, 222, 232, 234, 242, 246, 250, 256, 292, 297, 320, 322, 326, 331, 358, 363, 373, 382, 389, 390, 415, 427, 433, 434, 440, 443, 485, 492, 619, 624, 660, 667, 684, 689, 795, 795, 802, 810, 817, 822, 836, 849, 861, 866, 881, 886, 910, 922, 1307, 1312, 1321, 1323, 1677, 1677, 2868, 2875, 2875, 2899, 3574, 3576, 3774, 3775], "q = (1/2, 1/2, 1/2)": [-22, -22, 57, 57, 70, 70, 77, 77, 87, 87, 102, 102, 116, 116, 122, 122, 126, 126, 138, 138, 155, 155, 162, 162, 173, 173, 178, 178, 186, 186, 198, 198, 211, 211, 218, 218, 233, 233, 238, 238, 254, 254, 294, 294, 321, 321, 326, 326, 368, 368, 371, 371, 390, 390, 422, 422, 433, 433, 442, 442, 488, 488, 621, 621, 663, 663, 685, 685, 795, 795, 807, 807, 820, 820, 842, 842, 862, 862, 879, 879, 918, 918, 1310, 1310, 1322, 1322, 1677, 1677, 2872, 2872, 2888, 2888, 3575, 3575, 3775, 3775]}, "dispersion_cm-1": {"(ζ, 0, 0)": {"ζ = 0": [-80, -12, 0, 0, 0, 78, 85, 87, 89, 94, 101, 107, 109, 112, 120, 122, 131, "…", 2964, 3572, 3574, 3774, 3774], "ζ = 1/2*": [-47, 43, 50, 62, 69, 70, 73, 85, 89, 94, 100, 105, 114, 115, 116, "…", 2897, 3574, 3575, 3774, 3774], "ζ = 1": [-90, -82, 62, 63, 68, 71, 82, 95, 96, 100, 100, 103, 103, 110, 111, "…", 2928, 3578, 3578, 3775, 3777]}, "(0, ζ, 0)": {"ζ = 0": [-80, -74, 0, 0, 0, 78, 85, 87, 89, 94, 101, 107, 109, 112, 118, 120, 131, "…", 2966, 3572, 3584, 3774, 3778], "ζ = 1/2*": [-88, -77, 30, 35, 66, 74, 82, 84, 94, 95, 101, 105, 108, 109, 113, "…", 2947, 3574, 3581, 3775, 3777], "ζ = 5/6*": [-90, -81, 54, 57, 73, 73, 84, 91, 96, 100, 102, 103, 104, 105, 111, "…", 2931, 3577, 3579, 3775, 3777], "ζ = 1": [-90, -82, 62, 63, 68, 71, 82, 95, 96, 100, 100, 103, 103, 110, 111, "…", 2928, 3578, 3578, 3775, 3777]}, "(0, 0, ζ)": {"ζ = 0": [-80, -74, 0, 0, 0, 78, 85, 87, 89, 94, 101, 109, 110, 112, 118, 120, 131, "…", 2969, 3574, 3575, 3774, 3774], "ζ = 1/4*": [-80, -76, 22, 28, 34, 64, 78, 80, 96, 99, 100, 109, 109, 115, 115, "…", 2968, 3574, 3575, 3774, 3774], "ζ = 1/2": [-78, -78, 44, 44, 55, 55, 63, 63, 99, 99, 106, 106, 112, 112, 117, 117, 133, 133, 138, 138, 154, 154, 157, 157, 176, 176, 180, 180, 183, 183, "…", 1682, 1682, 2834, 2834, 2966, 2966, 3575, 3575, 3774, 3774]}}, "density_of_states": {"bin_width_cm-1": 200, "percent_of_modes": [31, 23, 8, 8, 12, 0, 4, 0, 2, 0, 0, 0, 0, 0, 4, 0, 0, 2, 2], "percent_imaginary": 1.8}, "mean_frequency_cm-1": null, "zero_point_energy_meV_per_atom": null, "vibrational_entropy_J_per_K_mol_atoms": null, "isochoric_heat_capacity_J_per_K_mol_atoms": null}, "ground_state": {"method": "r²SCAN", "program": "our DFT code", "energy_above_hull_meV_per_atom": 0, "magnetic_order": "none"}, "notes_on_the_results": {"notes": ["There are imaginary modes at 6 of the 6 wavevectors that were calculated. The lowest calculated mode is 90i cm⁻¹ at the zone-boundary point q = (1, 0, 0) ≡ (0, 1, 0). It has 40% of its kinetic energy on O, 32% on H and 26% on Na. H moves furthest. So the crystal would distort at 0 K, unless zero-point motion prevents it. Heat can make such a structure stable, which harmonic phonons can't show.", "The sums over the modes don't count as values, since they need every mode to be real. With every imaginary mode, which is 1.8% of all, taken as a real one of the same size, the sums over the zone give a mean frequency of 673 cm⁻¹, a zero-point energy of 125.2 meV per atom, and at 298 K an entropy of 19.2 and a heat capacity of 16.2 J/(K·mol of atoms). The lowest gap in the spectrum runs from 262 to 292 cm⁻¹."]}, "run_times": {"this_property": ["Our DFT code, r²SCAN single point (32 atoms, 32 k-points): 28 s on 4 vCPUs (AMD EPYC).", "Our DFT code, r²SCAN single point, 236 runs: from 6 s (32 atoms, 32 k-points) to 23 s (64 atoms, 16 k-points) on 16 vCPUs, summing to 55 min.", "Our DFT code, r²SCAN DFPT permittivity and Born charges with their ground state (32 atoms, 24 k-points, further k-points of its own for the field's response): 17 s on 16 vCPUs (AMD EPYC).", "phonopy, phonon spectrum and thermal properties from given force constants (32 atoms): 7 s on 4 vCPUs (AMD EPYC).", "phonopy, phonon density of states from given force constants (32 atoms): 3 s on 4 vCPUs (AMD EPYC).", "phonopy, phonon dispersion from given force constants (32 atoms): 2 s on 4 vCPUs (AMD EPYC).", "Together these used 15 vCPU-hours."]}}